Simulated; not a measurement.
{"formula": "K4Mn3F12", "space_group": "I4_1/amd", "property": "band gap", "method": {"name": "HSE06, without phonons or spin–orbit coupling", "program": "dft", "known_error": "In our tests on 44 magnetic insulators of 3d metals, HSE06 missed the measured gap, mostly an edge of absorption, by 0.7 eV on average, and was usually too wide."}, "notes": ["Excitations within a partly filled d shell can absorb light far below this gap.", "Coordinates of k are in the reciprocal axes of the conventional cell.", "The remaining notes are on the crystal's structure and ground state.", "r²SCAN+U can choose the wrong magnetic order, or give one to a crystal that really has none."], "values": {"band_gap_eV": 2.93, "gap_type": "indirect", "valence_top_at": "zone-boundary point k = (0.5, 0.5, 0)", "conduction_bottom_at": "zone-boundary point k = (0, 0, 1)", "least_direct_gap_eV": 3.01, "least_direct_gap_at": "zone-boundary point k = (0.5, 0.5, 0.5)", "sizes_of_the_largest_moments_within_atomic_spheres_μB": {"Mn": 4.2}}, "structure": {"origin_choice": 2, "cell": {"a": 8.356, "c": 16.31}, "sites": [["K", "16f", 0.2756, 0, 0], ["Mn", "4a", 0, 0.75, 0.125], ["Mn", "8e", 0, 0.25, 0.1205], ["F", "8e", 0, 0.25, 0.0035], ["F", "8e", 0, 0.25, 0.2346], ["F", "16h", 0, 0.0025, 0.8789], ["F", "16h", 0, 0.0299, 0.6305]], "relaxed_in": "r²SCAN+U (U = 1.7 eV on Mn)", "starting_structure": "a measured one from the Crystallography Open Database"}, "ground_state": {"method": "r²SCAN+U", "program": "dft", "energy_above_hull_meV_per_atom": 0, "band_gap_eV": 1.56, "magnetic_order": "antiferromagnetic"}, "run_times": {"this_property": ["HSE06 single point with band energies (38 atoms, 16 k-points, bands at 2 k-points, spin-polarised): 67 s on 32 vCPUs (AMD EPYC)."]}}